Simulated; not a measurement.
{"formula": "MgZn3Ga", "space_group": "P2_1/m", "property": "Bader charges", "method": {"name": "r²SCAN, with Bader's analysis of the density", "program": "our DFT code", "known_error": "In our tests on over 100 crystals, our DFT code's and VASP's mean charges of an element differed by 0.01 e in the median, and by about 0.3 e at most, in perchlorates, where our DFT code's match a calculation with all the electrons."}, "notes": ["Sites are numbered by element in the order of the structure's list, and are given only where an element's atoms differ by 0.05 e or more.", "A Bader charge is not an oxidation state: in a salt it's usually smaller, and in an alloy it also counts how the atoms share the space.", "Our own script averages the atoms' charges, and gives any maximum of the density on a bond between two like atoms of a non-metal or metalloid to those atoms.", "Electrons between the atoms, as in an electride, count as an atom's unless the density has a maximum there."], "caution": "The crystal's structure or ground state is in some doubt; see the notes after the results.", "structure": {"cell": {"a": 5.067, "b": 5.026, "c": 6.605, "beta": 85.38}, "sites": [["Mg", "2e", 0.143, 0.25, 0.3556], ["Zn", "2e", 0.6236, 0.25, 0.5383], ["Zn", "4f", 0.3243, 0.0017, 0.8082], ["Ga", "2e", 0.8559, 0.25, 0.8738]], "relaxed_in": "r²SCAN", "starting_structure": "a calculated one from the Alexandria database"}, "values": {"mean_charges_e": {"Mg": 1.54, "Zn": -0.37, "Ga": -0.43}, "charges_of_unlike_sites_e": {"Zn1": -0.8, "Zn2": -0.15}, "mean_basin_volumes_Å3": {"Mg": 7.1, "Zn": 18.4, "Ga": 21.6}}, "ground_state": {"method": "r²SCAN", "program": "our DFT code", "energy_above_hull_meV_per_atom": 70, "magnetic_order": "none"}, "notes_on_the_results": {"notes": ["The remaining notes are on the crystal's structure and ground state.", "Started from a learned potential's guess instead, DFT relaxes the crystal into another form, with space group P2_1/m and 16.55 Å³ per atom, which is 18 meV per atom lower, and which the energy above the hull doesn't count."]}, "run_times": {"this_property": ["Our DFT code, r²SCAN single point with Bader charges (10 atoms, 540 k-points): 16 s on 16 vCPUs (AMD EPYC)."]}}